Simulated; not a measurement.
{"material": "amorphous SiO₂/largely crystalline HfO₂ with an oxide layer of 75% Ti and 25% Bi", "family": "dipole layers between amorphous silica and largely crystalline hafnia", "design": {"dopant": "Ti", "codopant": "Bi", "share": 25}, "added_cations_1e14_per_cm2": {"Bi": 1.81, "Ti": 5.44}, "method": "Learned potentials made this structure. NEP89 quenched the two films, and PET-MAD relaxed them, and then, with every mass set to 25 u, melted the middle of the stack at 5000 K, held it at 3200 K for 4.5 ps, cooled it to 1400 K in 9 ps and then to 100 K, and relaxed it. r²SCAN at 500 eV (PAW, Γ point, dipole correction) then relaxed it for up to 12 steps, towards 0.12 eV/Å. Atoms tagged 0 stayed where the potentials put them, and those tagged 2 moved as one body. The undoped stacks' and crystalline oxides' values were calculated beforehand in the DFT code, with the same PAW files. A threshold shift is the vacuum step of a blank, which is the same stack with a layer of HfO₂, less this stack's.", "check_against_measurements": "This method missed its check: for six elements, differences between mean shifts were 0.32 V off, where 0.25 was allowed and predicting no change gives 0.44. That supports a large change's direction, and not its size. The other quantities are unchecked. No measured shift was compared for Bi. Measured with Ti alone, in other stacks: about +0.25 V for 1 nm of its oxide (Maeng et al., Applied Physics Letters 96, 082905, 2010).", "limits": "There is no silicon channel, gate metal or fixed charge, and the layer was put at the interface by hand. The potentials have no explicit long-range electrostatics. PET-MAD's energies favour large dipoles more than r²SCAN's do, so it probably exaggerates differences between layers. The slab's free faces can set its gap. The melt's height is fixed by an assumed volume for each oxide, which the added thickness mostly repeats.", "note": "This is one small glass. Its step scatters from glass to glass by 0.6 to 1.2 V, depending on the layer, so only the mean of many is a prediction. A state's shares are as the DFT code divides it among the atoms, and another division would give other shares.", "zero_of_the_shifts": "The blank only adds HfO₂ to HfO₂, which should shift nothing, yet its vacuum step lies 0.26 ± 0.05 V from that of the stack with no layer, for an unknown cause. So the zero of these shifts is unsure by about that much, and those from the blank were mostly more negative than the measured ones.", "threshold_shift_of_all_cells_V": {"mean": -0.28, "standard_error": 0.057, "cells": 126, "mean_from_the_stack_with_no_layer": -0.018}, "r2SCAN": {"vacuum_step_hafnia_less_silica_eV": -1.683, "slab_gap_eV": 3.216, "highest_filled_state_shares": {"O": 0.81, "Si": 0.0, "Hf": 0.04, "Ti": 0.02, "Bi": 0.14}, "lowest_empty_state_shares": {"O": 0.23, "Si": 0.01, "Hf": 0.03, "Ti": 0.72, "Bi": 0.02}, "threshold_shift_V": 0.039, "largest_force_left_eV_per_angstrom": 0.103, "dopants": {"Bi": {"effective_coordination_number": 4.4, "oxygen_bond_angstrom": 2.271, "share_of_its_oxygens_on_Si": 0.09, "share_of_its_oxygens_on_Hf": 1.0}, "Ti": {"effective_coordination_number": 3.94, "oxygen_bond_angstrom": 1.843, "share_of_its_oxygens_on_Si": 0.21, "share_of_its_oxygens_on_Hf": 0.63}}, "Si_O_Si_bridges": 42, "oxygens_on_one_Si": 12, "O_O_bonds": 0}, "structure_from_the_learned_potentials": {"cell_angstrom": [10.5, 10.5, 29.0], "elements": "O Si Si O O Si Si O O Si O O Si O O O O O Si O O O O O O O O O Si O O Si O O O Si Si O O O Si O O O Si O O Si O O Si Si Si O Si O O O O Si O O Si Si Si O Si Si O O O O O O Hf O Hf Hf O O O O Hf Hf O Hf O O O O O O Hf Hf O O Hf Hf O O Hf O O Hf Hf O O O O Hf Hf O O Hf O O Hf O O O O O Hf O O Hf O Hf O Hf O O O O Hf O O O Hf O O O O Hf O Ti O Ti Bi Ti O O O O Ti O O O Ti O O Bi Ti O O O O", "tags": "01110100000101101000111101010101000000001111011110100011100101011101100111221122212122111222121122112212222111121121112212121211122222121122112111111111111111111111111", "positions_angstrom": [[0.079, 10.281, 7.671], [9.971, 2.592, 10.233], [6.973, 5.856, 10.499], [0.821, 3.563, 9.834], [1.404, 2.57, 7.468], [7.191, 3.403, 9.074], [5.028, 10.358, 7.036], [2.867, 2.865, 5.357], [10.083, 4.404, 7.691], [9.795, 4.608, 6.08], [2.537, 8.238, 8.44], [8.757, 3.227, 9.417], [1.362, 2.436, 5.846], [9.076, 8.42, 11.724], [5.287, 1.938, 12.446], [9.0, 10.304, 5.512], [7.38, 7.284, 9.925], [5.268, 10.115, 8.615], [1.043, 3.939, 8.267], [8.203, 4.44, 5.728], [8.745, 9.225, 9.274], [5.008, 10.428, 14.127], [2.94, 1.246, 13.096], [0.748, 8.845, 10.287], [4.459, 1.349, 6.732], [4.308, 10.33, 11.334], [0.972, 0.906, 5.456], [5.648, 6.016, 11.442], [0.024, 10.211, 6.034], [3.021, 6.49, 11.898], [4.045, 9.175, 6.503], [6.73, 2.432, 11.991], [6.815, 3.069, 7.512], [0.403, 8.743, 5.513], [2.076, 5.134, 7.873], [9.358, 0.05, 8.724], [3.682, 5.298, 8.094], [0.218, 3.483, 5.319], [10.279, 6.094, 5.63], [7.656, 1.917, 5.393], [4.268, 6.574, 10.817], [3.645, 8.229, 13.837], [8.057, 6.051, 14.364], [2.208, 3.704, 12.29], [0.621, 7.326, 6.253], [3.854, 5.476, 9.689], [8.203, 5.292, 11.321], [5.176, 9.554, 10.2], [6.686, 9.561, 10.837], [2.228, 7.192, 6.042], [0.156, 8.935, 11.827], [4.264, 2.882, 6.203], [7.805, 0.562, 6.258], [8.265, 0.832, 7.803], [4.406, 0.635, 12.775], [6.538, 2.632, 10.364], [6.699, 4.94, 9.197], [6.435, 10.212, 6.253], [4.238, 3.925, 7.461], [2.475, 7.302, 13.287], [4.31, 6.599, 7.341], [1.149, 6.328, 10.04], [3.308, 7.849, 7.051], [2.377, 2.692, 13.578], [1.139, 7.702, 9.164], [10.007, 1.037, 9.825], [7.058, 3.302, 5.941], [7.978, 8.628, 10.544], [4.551, 8.04, 10.212], [5.545, 3.432, 5.324], [0.199, 7.421, 7.837], [1.121, 8.05, 12.799], [9.432, 7.124, 20.045], [4.032, 5.388, 18.064], [4.115, 3.804, 22.155], [0.233, 3.807, 23.63], [5.597, 9.377, 19.568], [3.036, 3.485, 18.451], [5.53, 5.559, 21.672], [3.001, 5.554, 21.867], [2.675, 0.303, 23.678], [1.656, 6.803, 19.099], [6.778, 2.053, 23.256], [0.229, 5.607, 19.562], [8.252, 5.554, 21.868], [6.779, 9.052, 23.256], [4.314, 3.739, 20.029], [2.117, 9.237, 18.223], [5.812, 2.498, 15.169], [7.924, 7.302, 23.679], [5.484, 3.807, 23.627], [5.528, 2.057, 21.67], [3.415, 5.241, 15.596], [1.53, 9.051, 23.257], [0.056, 10.391, 12.511], [9.447, 3.79, 19.992], [1.529, 5.553, 23.258], [4.116, 7.304, 22.157], [4.383, 0.349, 20.004], [6.344, 0.194, 16.555], [1.529, 2.053, 23.255], [0.234, 0.307, 23.629], [4.626, 2.227, 17.821], [9.367, 3.804, 22.156], [9.366, 7.305, 22.156], [0.233, 7.308, 23.632], [0.279, 2.058, 21.672], [7.391, 2.131, 18.068], [9.809, 5.259, 17.795], [8.437, 0.635, 17.115], [5.506, 5.42, 19.48], [3.002, 9.053, 21.868], [3.299, 3.465, 14.652], [0.213, 2.207, 19.506], [7.925, 0.302, 23.678], [4.637, 7.319, 19.921], [8.149, 4.032, 18.253], [9.802, 2.566, 17.647], [2.674, 7.301, 23.68], [3.001, 2.056, 21.866], [6.92, 0.267, 19.687], [8.251, 9.054, 21.867], [4.641, 8.867, 15.498], [2.675, 3.803, 23.681], [2.086, 4.302, 16.86], [9.365, 0.305, 22.154], [2.173, 6.057, 14.274], [5.885, 1.968, 19.537], [8.44, 9.327, 17.87], [4.114, 0.304, 22.155], [5.483, 0.308, 23.628], [0.28, 5.558, 21.673], [8.252, 2.055, 21.866], [5.483, 7.307, 23.631], [3.291, 7.518, 18.23], [0.28, 9.057, 21.671], [1.498, 3.884, 19.656], [10.077, 2.765, 11.791], [6.78, 5.553, 23.257], [5.53, 9.057, 21.673], [6.859, 5.743, 17.961], [4.812, 8.867, 17.805], [7.925, 3.803, 23.68], [9.764, 1.506, 13.314], [7.896, 1.424, 12.481], [5.025, 1.261, 16.17], [0.952, 2.298, 14.316], [6.868, 6.117, 15.88], [10.181, 8.964, 19.036], [1.869, 0.192, 17.247], [6.786, 3.861, 19.772], [7.034, 3.739, 12.994], [0.111, 0.13, 16.912], [0.03, 5.453, 12.499], [7.5, 2.959, 14.784], [1.911, 1.681, 18.406], [6.298, 7.8, 15.668], [3.405, 7.297, 16.271], [1.324, 5.059, 11.439], [9.799, 0.47, 19.926], [5.397, 5.308, 15.391], [0.035, 3.947, 16.043], [8.714, 5.034, 13.046], [7.86, 4.104, 16.182], [9.241, 3.557, 14.051], [3.398, 0.153, 16.145], [8.56, 1.388, 15.176]]}, "structure_after_r2SCAN": {"cell_angstrom": [10.5, 10.5, 29.0], "elements": "O Si Si O O Si Si O O Si O O Si O O O O O Si O O O O O O O O O Si O O Si O O O Si Si O O O Si O O O Si O O Si O O Si Si Si O Si O O O O Si O O Si Si Si O Si Si O O O O O O Hf O Hf Hf O O O O Hf Hf O Hf O O O O O O Hf Hf O O Hf Hf O O Hf O O Hf Hf O O O O Hf Hf O O Hf O O Hf O O O O O Hf O O Hf O Hf O Hf O O O O Hf O O O Hf O O O O Hf O Ti O Ti Bi Ti O O O O Ti O O O Ti O O Bi Ti O O O O", "tags": "01110100000101101000111101010101000000001111011110100011100101011101100111221122212122111222121122112212222111121121112212121211122222121122112111111111111111111111111", "positions_angstrom": [[0.079, 10.281, 7.671], [9.948, 2.589, 10.212], [6.957, 5.868, 10.439], [0.798, 3.564, 9.834], [1.404, 2.57, 7.468], [7.173, 3.389, 9.056], [5.028, 10.358, 7.036], [2.867, 2.865, 5.357], [10.083, 4.404, 7.691], [9.795, 4.608, 6.08], [2.537, 8.238, 8.44], [8.737, 3.235, 9.406], [1.362, 2.436, 5.846], [9.028, 8.326, 11.664], [5.157, 1.962, 12.324], [9.0, 10.304, 5.512], [7.328, 7.284, 9.814], [5.268, 10.115, 8.615], [1.043, 3.939, 8.267], [8.203, 4.44, 5.728], [8.719, 9.234, 9.261], [4.922, 10.465, 14.027], [2.825, 1.196, 12.998], [0.714, 8.841, 10.259], [4.459, 1.349, 6.732], [4.248, 10.312, 11.257], [0.972, 0.906, 5.456], [5.663, 6.038, 11.426], [0.024, 10.211, 6.034], [3.01, 6.469, 11.841], [4.045, 9.175, 6.503], [6.624, 2.412, 11.901], [6.815, 3.069, 7.512], [0.403, 8.743, 5.513], [2.076, 5.134, 7.873], [9.358, 0.05, 8.724], [3.682, 5.298, 8.094], [0.218, 3.483, 5.319], [10.279, 6.094, 5.63], [7.656, 1.917, 5.393], [4.272, 6.56, 10.794], [3.596, 8.242, 13.703], [8.068, 6.03, 14.241], [2.168, 3.664, 12.236], [0.621, 7.326, 6.253], [3.863, 5.45, 9.684], [8.228, 5.327, 11.209], [5.155, 9.528, 10.169], [6.651, 9.522, 10.839], [2.228, 7.192, 6.042], [0.089, 8.881, 11.785], [4.264, 2.882, 6.203], [7.805, 0.562, 6.258], [8.265, 0.832, 7.803], [4.309, 0.64, 12.67], [6.502, 2.545, 10.273], [6.64, 4.907, 9.189], [6.435, 10.212, 6.253], [4.238, 3.925, 7.461], [2.437, 7.28, 13.206], [4.31, 6.599, 7.341], [1.136, 6.324, 10.032], [3.308, 7.849, 7.051], [2.284, 2.64, 13.514], [1.137, 7.7, 9.154], [10.006, 1.036, 9.818], [7.058, 3.302, 5.941], [7.935, 8.597, 10.494], [4.534, 8.018, 10.173], [5.545, 3.432, 5.324], [0.199, 7.421, 7.837], [1.059, 7.994, 12.744], [9.236, 7.095, 19.809], [3.892, 5.335, 17.785], [3.9, 3.781, 21.906], [0.018, 3.784, 23.381], [5.452, 9.357, 19.344], [2.846, 3.437, 18.243], [5.315, 5.536, 21.424], [2.786, 5.531, 21.618], [2.46, 0.28, 23.429], [1.483, 6.743, 18.816], [6.564, 2.03, 23.007], [0.054, 5.584, 19.333], [8.037, 5.531, 21.619], [6.564, 9.029, 23.007], [4.118, 3.735, 19.795], [2.011, 9.237, 18.039], [5.676, 2.487, 14.994], [7.709, 7.279, 23.431], [5.269, 3.784, 23.379], [5.313, 2.034, 21.421], [3.363, 5.2, 15.483], [1.315, 9.028, 23.008], [-0.06, 10.325, 12.478], [9.25, 3.765, 19.754], [1.314, 5.53, 23.009], [3.901, 7.281, 21.908], [4.21, 0.316, 19.746], [6.152, 0.176, 16.39], [1.314, 2.03, 23.007], [0.019, 0.284, 23.38], [4.454, 2.214, 17.607], [9.152, 3.781, 21.907], [9.151, 7.282, 21.907], [0.018, 7.285, 23.383], [0.064, 2.035, 21.423], [7.242, 2.113, 17.877], [9.606, 5.282, 17.579], [8.245, 0.583, 16.971], [5.327, 5.401, 19.236], [2.787, 9.03, 21.619], [3.214, 3.373, 14.608], [0.026, 2.182, 19.26], [7.71, 0.28, 23.429], [4.438, 7.29, 19.683], [7.971, 4.017, 18.035], [9.669, 2.604, 17.394], [2.459, 7.278, 23.431], [2.786, 2.033, 21.618], [6.747, 0.266, 19.488], [8.036, 9.031, 21.619], [4.591, 8.855, 15.376], [2.46, 3.78, 23.432], [1.916, 4.295, 16.689], [9.15, 0.282, 21.906], [2.132, 6.007, 14.155], [5.701, 1.953, 19.31], [8.181, 9.247, 17.694], [3.9, 0.282, 21.906], [5.268, 0.285, 23.38], [0.065, 5.535, 21.424], [8.036, 2.032, 21.617], [5.268, 7.284, 23.382], [3.126, 7.506, 18.01], [0.065, 9.034, 21.423], [1.302, 3.851, 19.432], [10.003, 2.731, 11.772], [6.565, 5.53, 23.008], [5.315, 9.034, 21.424], [6.696, 5.74, 17.742], [4.682, 8.831, 17.582], [7.71, 3.78, 23.431], [9.664, 1.449, 13.272], [7.762, 1.418, 12.477], [4.841, 1.253, 15.951], [0.853, 2.257, 14.243], [6.782, 6.093, 15.684], [9.967, 8.918, 18.768], [1.706, 0.157, 17.045], [6.587, 3.849, 19.538], [6.943, 3.754, 12.837], [-0.082, 0.057, 16.762], [-0.003, 5.385, 12.485], [7.364, 2.9, 14.613], [1.74, 1.634, 18.212], [6.25, 7.785, 15.464], [3.313, 7.274, 16.076], [1.301, 5.04, 11.413], [9.573, 0.447, 19.633], [5.322, 5.301, 15.136], [-0.103, 4.053, 15.85], [8.669, 4.984, 12.934], [7.682, 4.081, 15.984], [9.12, 3.478, 13.95], [3.235, 0.126, 15.964], [8.411, 1.32, 15.06]]}, "run_times": ["melt and quench of 2 cells with the learned potential PET-MAD, 64 runs (167 atoms): 2,158 to 6,281 s each on 4 vCPUs (AMD EPYC, Intel Xeon).", "r²SCAN relaxation, 128 runs (167 atoms): 103 to 1,185 s each on 16 vCPUs (AMD EPYC, Intel Xeon).", "HSE06 single point, 4 runs (167 atoms): 488 to 725 s each on 16 vCPUs (AMD EPYC, Intel Xeon)."]}